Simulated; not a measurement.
{"formula": "Sb2Se", "space_group": "P-3m1", "property": "electron–phonon coupling and superconductivity", "method": {"name": "An attempt at harmonic phonons and their coupling to the electrons by linear response in r²SCAN, without spin–orbit coupling", "program": "dft", "known_error": "In our tests, several metals that have been made had an imaginary phonon in PBEsol, and of the 48 that didn't, three had one in r²SCAN."}, "notes": ["The second relaxation and the linear response have no dispersion forces."], "caution": "The crystal's structure or ground state is in some doubt; see the notes after the results.", "values": {"electron_phonon_coupling_lambda": null, "superconducting_temperature_K": null}, "structure": {"cell": {"a": 4.173, "c": 17.314}, "sites": [["Sb", "2c", 0, 0, 0.3368], ["Sb", "2d", "1/3", "2/3", 0.1031], ["Sb", "2d", "1/3", "2/3", 0.4276], ["Se", "1a", 0, 0, 0], ["Se", "2d", "1/3", "2/3", 0.8112]], "relaxed_in": "r²SCAN+rVV10", "starting_structure": "a calculated one, made by putting other elements into a structure from the Materials Project or the Crystallography Open Database and relaxing it with the learned potential PET-OMat"}, "ground_state": {"method": "r²SCAN+rVV10", "program": "dft", "energy_above_hull_meV_per_atom": 20, "magnetic_order": "none"}, "notes_on_the_results": {"notes": ["No value is given. In r²SCAN it has an imaginary harmonic phonon, of 2.6i meV at q = (0.5, 0, 0) in the reciprocal axes of the cell that is given. The crystal may distort, or be held by its atoms' own motion, or the functional may be wrong. A mode this small can also come from too few k-points. In that phonon, Sb has 63% of the atoms' mean square displacement and Se 37%. That displacement is 56% along c and 44% in the plane of a and b. Of the mean square motion between Sb and its nearest neighbours (Sb and Se), 73% is along the bonds and the rest across them. The run stops at the first phonon past about 2.5i meV, so any that it hadn't reached may be more strongly imaginary. There were 2 runs, in which the phonons' mesh, the k-points and the Fermi surface's mesh stood for supercells of the following widths. At 13, 38 and 100 Å, some phonons came out imaginary between the calculated wavevectors. At 17, 33 and 100 Å, a calculated phonon was imaginary, at 2.6i meV. For the linear response, the crystal was first relaxed again in r²SCAN, where its volume is 4.1% larger, its cell's proportions change by 4% and its atoms move by up to 0.11 Å.", "The remaining notes are on the crystal's structure and ground state.", "The ground state's bands, in r²SCAN+rVV10, touch or overlap only slightly, and that functional can close a real gap."]}, "run_times": {"this_property": ["r²SCAN single point (9 atoms, 36 k-points): 4 s on 4 vCPUs (AMD EPYC 9R45).", "r²SCAN relaxation, 3 runs (9 atoms): from 19 s (225 k-points, 6 steps) to 40 s (98 k-points, 9 steps) on 4 vCPUs, summing to 97 s.", "r²SCAN DFPT electron–phonon coupling with its ground state, Boltzmann resistivity and Eliashberg equations, stopped early after an imaginary phonon, 2 runs (9 atoms): 13 min (128 k-points, 16-point q-mesh) and 73 min (243 k-points, 9-point q-mesh) on 60 vCPUs.", "Together these used 86 vCPU-hours."]}}